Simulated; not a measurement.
{"formula": "ZnScTe", "space_group": "R-3m", "property": "orbital make-up of the electronic states", "method": {"name": "r²SCAN+rVV10, with Löwdin's projections of the states", "program": "our DFT code", "known_error": "In our tests on 61 crystals, our DFT code and VASP agreed within 0.05 eV on a centre and 1 point on a share nine times in ten, but another choice of orbitals often changes a share by 10 to 60% of itself, and typically moves a centre by 0.1 eV, or by 0.3 for an early metal's d and 0.7 for a metal's p."}, "notes": ["Our DFT code projects the states on free atoms' orbitals, made orthogonal by Löwdin's method, and our own script averages over energy, so counts and shares are approximate.", "A shell's centre is the mean energy of the middle 80% of its filled states, over all its element's atoms, and its marks are the means around their 10% and 90% points. Its count includes its share of the bonds, so a formally empty shell has one too.", "In our tests against measurement (in arXiv:1505.05245 and arXiv:2007.11150), r²SCAN put the d states of Zn and Cd 1.6 to 3.2 eV too high.", "Energies are from the Fermi level, and states are counted down to −17 eV. A shell may have gaps between its marks, so its centre is a mean and needn't be a level. Weight in a distant band can pull a mark far out, and the centre too.", "Densities of states are of both spins, and are converged to about 5%, except beside narrow peaks and in dips. Those at the Fermi level are averaged over about 0.1 eV, so beside a steep edge they take in its tail.", "The rest of the states lies in shells that aren't named, such as most elements' outer s, or in no orbital, as between the atoms. Most metals' empty p shells aren't projected on, so their neighbours' counts and shares take in part of that weight.", "The d shell of Sc is wide enough to take in part of the neighbours' states, so its weight in the filled states and at the Fermi level can be too high.", "These states are calculated without spin–orbit coupling, which would split Te 5p."], "values": {"filled_shells": {"Zn 3d": {"electrons_per_atom": 9.9, "centre_eV": -7.79, "lower_mark_eV": -8.2, "upper_mark_eV": -7.4}, "Sc 3d": {"electrons_per_atom": 2.0, "centre_eV": -2.56, "lower_mark_eV": null, "upper_mark_eV": -0.8}, "Te 5s": {"electrons_per_atom": 1.8, "centre_eV": -11.7, "lower_mark_eV": -12.0, "upper_mark_eV": -9.1}, "Te 5p": {"electrons_per_atom": 4.7, "centre_eV": -3.05, "lower_mark_eV": -4.6, "upper_mark_eV": -1.9}}, "states_at_the_fermi_level_per_eV_per_atom": 0.25, "mean_states_per_eV_per_atom_in_ranges_from_the_fermi_level": {"−1.5 to 0 eV": 0.19, "−0.3 to 0 eV": 0.12, "0 to 0.3 eV": 0.45, "0 to 1.5 eV": 0.86}, "shares_at_the_fermi_level_percent": {"Sc 3d": 73, "Te 5p": 4, "Zn 3d": 1, "the rest": 22}, "states_at_the_fermi_level_per_eV_per_atom_of_its_element": {"Zn 3d": 0.01, "Sc 3d": 0.55, "Te 5s": 0.002, "Te 5p": 0.032}}, "structure": {"cell": {"a": 4.335, "c": 28.237}, "sites": [["Zn", "6c", 0, 0, 0.1721], ["Sc", "6c", 0, 0, 0.4425], ["Te", "6c", 0, 0, 0.2736]], "relaxed_in": "r²SCAN+rVV10", "starting_structure": "a calculated one from the Alexandria database"}, "ground_state": {"method": "r²SCAN+rVV10", "program": "our DFT code", "energy_above_hull_meV_per_atom": 116, "magnetic_order": "none"}, "notes_on_the_results": {"notes": ["Part of Sc 3d lies far down, among the s bands, which pull its lower mark down to −6.5 eV, so that isn't given as a value.", "Within 1.5 eV of the Fermi level the density of states, per eV and atom and averaged over about 0.1 eV, is highest (1.64) at the upper end of that range. Within 1.5 eV of the Fermi level it is lowest (0.082) at −0.25 eV."]}, "run_times": {"this_property": ["Our DFT code, r²SCAN+rVV10 single point with density of states (6 atoms, 10×10×10 k-mesh, 18×18×18 k-mesh for the density of states): 15 s on 16 vCPUs (AMD EPYC)."]}}